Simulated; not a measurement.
{"formula": "ZrBe", "space_group": "Cmcm", "property": "plasma frequency and Fermi velocity", "method": {"name": "r²SCAN", "program": "The DFT code and BoltzTraP2 26.3.1", "known_error": "In our tests on 28 metals, its plasma frequencies missed the measured ones by 13% in the median and were mostly too high, most of all in the magnets Fe and FeSn, at 1.7 and 2.6 times the measured."}, "notes": ["BoltzTraP2 interpolated the bands from 280 irreducible k-points. The sums over the Fermi surface are at 300 K, without spin–orbit coupling. The plasma frequency is Drude's, unscreened. All electrons are taken to have one mean free path λ, which isn't calculated. Correlations that make electrons heavier are left out.", "These are the figures of the magnetic order that is given, and can change much with that order.", "The remaining notes are on the crystal's structure and ground state.", "r²SCAN can give a metal moments that are too large, or that the real one lacks, and can choose the wrong order."], "caution": "The crystal's structure or ground state is in some doubt; see the notes after the results.", "values": {"plasma_frequency_eV": 3.74, "rms_fermi_velocity_1e5_m_per_s": 3.49, "resistivity_times_mean_free_path_1e-16_ohm_m2": 12.8, "lowest_plasma_frequency_eV": 2.81, "highest_plasma_frequency_eV": 4.46, "resistivity_times_mean_free_path_along_best_axis_1e-16_ohm_m2": 9.39, "resistivity_times_mean_free_path_along_worst_axis_1e-16_ohm_m2": 21.1}, "structure": {"cell": {"a": 3.348, "b": 10.267, "c": 3.778}, "sites": [["Zr", "4c", 0, 0.1495, 0.25], ["Be", "4c", 0, 0.441, 0.25]], "relaxed_in": "r²SCAN", "starting_structure": "a calculated one from the Open Quantum Materials Database"}, "ground_state": {"method": "r²SCAN", "program": "dft", "energy_above_hull_meV_per_atom": 64, "magnetic_order": "antiferromagnetic", "kind_of_order_is_decided_in_this_method": false}, "notes_on_the_results": {"notes": ["The plasma frequency is 4.46 eV along a, 3.77 along c and 2.81 along b, with a root mean square of 3.74. On their own k-mesh, these sums have 0.71 states per eV and atom at the Fermi level.", "The resistivity times λ is 9.39 × 10⁻¹⁶ Ω m² along a, 12.6 along c and 21.1 along b, with a harmonic mean of 12.8.", "The remaining notes are on the crystal's structure and ground state.", "Another structure of this formula, one built by analogy with a form of ZrZn, in space group Pm-3m, lies 32 meV per atom below the crystal.", "The magnetic order is undecided, since the lowest states are too close to rank with confidence."]}, "run_times": {"this_property": ["r²SCAN single point with band energies, 3 runs (8 atoms, 1,650 k-points, spin-polarised): from 18 s (bands at 110 k-points) to 21 s (bands at 320 k-points) on 16 vCPUs (AMD EPYC), summing to 58 s.", "BoltzTraP2, band interpolation and Boltzmann transport, 2 runs (8 atoms, 16 bands): 4 s (110 irreducible k-points) and 4 s (280 irreducible k-points) on 4 vCPUs (AMD EPYC).", "Together these used 16 vCPU-minutes."]}}